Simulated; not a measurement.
{"formula": "CeCmCl5", "space_group": "P2_1/m", "property": "orbital make-up of the electronic states", "method": {"name": "r²SCAN+U (U = 1 eV on Ce), with Löwdin's projections of the states", "program": "dft", "known_error": "We haven't tested it with a U on an f shell, and without a U another choice of orbitals often changes a share by 10 to 60% of itself, and typically moves a centre by 0.1 eV, or by 0.3 for an early metal's d and 0.7 for a metal's p."}, "notes": ["The DFT code projects the states on free atoms' orbitals, made orthogonal by Löwdin's method, and our own script averages over energy, so counts and shares are approximate.", "A shell's centre is the mean energy of the middle 80% of its filled states, over all its element's atoms, and its marks are the means around their 10% and 90% points. Its count includes its share of the bonds, so a formally empty shell has one too.", "The U lowers the filled states of the shell that it acts on and raises the empty ones, so these figures depend on its size.", "In reality the 5f states of Cm are much changed by spin–orbit coupling and by correlation, which are left out, so their figures are only a rough guide.", "The shares of the highest filled and the lowest empty state are means over any states that are degenerate with them. Those within 0.3 eV can differ, since a flatter band nearby can outweigh that state.", "The rest of the states lies in shells that aren't named, such as most elements' outer s, or in no orbital, as between the atoms. Most metals' empty p shells aren't projected on, so their neighbours' counts and shares take in part of that weight.", "The d shells of Ce and Cm are wide enough to take in part of the neighbours' states, so their weight in the filled states can be too high.", "These states are calculated without spin–orbit coupling, which would split Ce 4f.", "The remaining notes are on the crystal's structure and ground state.", "Nearly all the compounds of Cm from which the hull is built are copies of like elements' compounds, so a missing competing phase is likelier than usual.", "In our tests on UO₂, CeO₂ and CeF₃, the gap in r²SCAN+U was about 1 to 3 eV too narrow (against the measured gaps in Chen and Kaltsoyannis, J. Phys. Chem. C 126, 11426, 2022; Lukens et al., Chemical Science, 2023; and Itoh et al., Journal of Luminescence, 2009).", "r²SCAN+U can choose the wrong magnetic order, or give one to a crystal that really has none."], "caution": "The crystal's structure or ground state is in some doubt; see the notes after the results.", "values": {"filled_shells": {"Ce 5d": {"electrons_per_atom": 1.4, "centre_eV": -4.97, "lower_mark_eV": null, "upper_mark_eV": -0.2}, "Ce 4f": {"electrons_per_atom": 1.3, "centre_eV": -0.98, "lower_mark_eV": -2.8, "upper_mark_eV": -0.2}, "Cm 6d": {"electrons_per_atom": 1.6, "centre_eV": -4.51, "lower_mark_eV": -7.7, "upper_mark_eV": -0.1}, "Cm 5f": {"electrons_per_atom": 7.1, "centre_eV": -4.53, "lower_mark_eV": -5.3, "upper_mark_eV": -3.9}, "Cl 3p": {"electrons_per_atom": 5.4, "centre_eV": -5.14, "lower_mark_eV": -6.3, "upper_mark_eV": -4.0}}, "shares_within_0.3_eV_of_the_valence_band_top_percent": {"Cm 6d": 38, "Ce 5d": 23, "Ce 4f": 20, "Cl 3p": 9, "Cm 5f": 1, "the rest": 8}, "shares_within_0.3_eV_of_the_conduction_band_bottom_percent": {"Cm 5f": 56, "Ce 4f": 32, "Ce 5d": 5, "Cm 6d": 3, "Cl 3p": 1, "the rest": 2}, "shares_of_the_highest_filled_state_percent": {"Cm 6d": 41, "Ce 5d": 26, "Cl 3p": 12, "Ce 4f": 9, "Cm 5f": 2, "the rest": 10}, "shares_of_the_lowest_empty_state_percent": {"Ce 4f": 73, "Cm 5f": 11, "Ce 5d": 9, "Cm 6d": 2, "Cl 3p": 2, "the rest": 3}}, "structure": {"cell": {"a": 7.335, "b": 4.085, "c": 12.664, "beta": 91.47}, "sites": [["Ce", "2e", 0.0623, 0.25, 0.3349], ["Cm", "2e", 0.5741, 0.25, 0.8423], ["Cl", "2e", 0.1525, 0.25, 0.5675], ["Cl", "2e", 0.3182, 0.25, 0.0134], ["Cl", "2e", 0.6554, 0.25, 0.6281], ["Cl", "2e", 0.6668, 0.25, 0.2242], ["Cl", "2e", 0.9526, 0.25, 0.829]], "relaxed_in": "r²SCAN+U (U = 1 eV on Ce)", "starting_structure": "a guess, made by putting other elements into another crystal's structure, with its cell estimated from like compounds, by learned potentials and a fit to DFT's volumes"}, "ground_state": {"method": "r²SCAN+U", "program": "dft", "energy_above_hull_meV_per_atom": 10, "magnetic_order": "antiferromagnetic"}, "notes_on_the_results": {"notes": ["Part of Ce 5d lies far down, among the s bands, which pull its lower mark down to −8.3 eV, so that isn't given as a value.", "Energies are from the valence-band top, and states are counted down to −12 eV, or −17 for Ce 5d, Cm 6d and Cl 3p. A shell may have gaps between its marks, so its centre is a mean and needn't be a level. Weight in a distant band can pull a mark far out, and the centre too.", "The remaining notes are on the crystal's structure and ground state.", "The electrons with a U may settle in several states, and this is the lowest that a search found in this cell."]}, "run_times": {"this_property": ["r²SCAN+U single point with density of states (14 atoms, 84 k-points, 560-point k-mesh for the density of states, spin-polarised): 6.1 min on 16 vCPUs (Intel Xeon)."]}}